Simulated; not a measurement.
{"formula": "Cu2B2SeS3", "space_group": "C2", "property": "point defect", "of": {"defect": "Mg on Cu's site"}, "method": {"name": "r²SCAN supercell at one k-point, searched from several starting structures in PBEsol, corrected for its size, and set against HSE06's band edges", "program": "VASP 6.6.1, with our DFT code for the band edges and the permittivity, and pydefect 0.10.1 for the correction", "known_error": "Twenty donors' levels were 0.15 eV from measured ones on average, but the seven deeper than 0.1 eV were 0.4 off and the worst 1.4; formation energies were 0.5 eV off for Schottky and Frenkel pairs, nearly all in halides, and a like calculation of neutral oxygen vacancies was 0.8 eV off."}, "notes": ["Charges from +1 to −1 were calculated, in a supercell of 64 atoms whose images lie 10.2 Å apart. There, at one mean-value k-point, away from Γ, VASP relaxed twelve defect structures with PBEsol, and then, with r²SCAN, the best at each charge that the defect held. A relaxation stops, often at its first step in the second functional, once it is predicted to gain under 4 meV more in the first or 8 meV in the second, and that gain is counted. One that runs out of steps may have up to 50 meV left. The size correction (after Kumagai and Oba) uses a static permittivity of 9.2 to 9.5 by axis.", "This Mg has its usual valence at a charge of +1, so at −1 the last electrons may be trapped on the host's atoms beside it, or lie in its own 3s shell. Only the nearest neighbours are listed, so longer bonds may be left out. HSE06 often makes so wide a gap too narrow, by a few tenths of an eV or, in the widest, by over 2 eV, so levels may lie further from one edge or both than is given, and one just inside the true gap may be missed. The edges' error also passes into the formation energies of charged states, and of those with a shallow or localised carrier.", "The remaining notes are on the crystal's structure and ground state.", "r²SCAN puts Cu's and Ag's filled d levels too high, so such a compound's gap is typically 0.6 to 1.1 eV too narrow, and can close."], "values": {"host_band_gap_eV": 2.57, "stable_charges": [1, -1], "transition_levels": [{"charges": "+1/-1", "above_valence_band_eV": 2.13, "below_conduction_band_eV": 0.44}], "formation_energy_with_fermi_level_at_valence_band_top_eV": {"+1": 0.46, "-1": 4.72}, "formation_energy_with_fermi_level_in_mid_gap_eV": 1.75, "growth_for_these_energies": {"favours_the_defect": "most", "chemical_potentials_from_elements_at_0_K_eV": {"Mg": -2.7, "Cu": -0.17}, "in_equilibrium_with": ["the phases into which the crystal would decompose, in its place", "solid BS from our own calculations", "solid CuBS₂ from the Materials Project", "solid Cu₃BSe₄ from Alexandria", "solid MgSe from the Materials Project"]}}, "structure": {"cell": {"a": 10.436, "b": 5.014, "c": 5.116, "beta": 118.37}, "sites": [["Cu", "4c", 0.1335, 0, 0.8728], ["B", "4c", 0.1283, 0.5226, 0.3879], ["Se", "2a", 0, 0.3104, 0], ["S", "2b", 0, 0.7168, 0.5], ["S", "4c", 0.2499, 0.7674, 0.3059]], "relaxed_in": "r²SCAN", "starting_structure": "a calculated one from the Open Quantum Materials Database"}, "ground_state": {"method": "r²SCAN", "program": "our DFT code", "energy_above_hull_meV_per_atom": 21, "magnetic_order": "none"}, "notes_on_the_results": {"notes": ["Aligned by the mean electrostatic potential, HSE06's valence-band top lies 0.67 eV below r²SCAN's, and its conduction-band bottom 0.08 eV above r²SCAN's, whose gap is 1.82 eV with the supercell's settings. Unless it is said below, a deep level stays put while those edges move, so its depth changes by that edge's shift.", "The level (+1/−1) takes more than one electron at once (negative U), and there the charge 0 lies 0.37 eV higher by a hydrogen-like estimate.", "At a charge of +1, it has 3 S at 2.38 Å and 1 Se at 2.50 Å, where Cu had 3 S at 2.25 to 2.28 Å and 1 Se at 2.38 Å. At a charge of −1, it has 3 S at 2.38 to 2.42 Å, 1 B at 2.41 Å, 1 Se at 2.60 Å and 1 Cu at 2.62 Å, where Cu had 3 S at 2.25 to 2.28 Å and 1 Se at 2.38 Å, and one B atom has moved 1.1 Å towards the defect's site.", "These energies put the crystal 21 meV per atom above its competing phases of other formulas, which is within the functional's error, so it is taken as level with them, which narrows the chemical potentials' range or fixes them."]}, "run_times": {"this_property": ["Our DFT code, r²SCAN single point (8 atoms, 75 k-points): 9 s on 4 vCPUs (AMD EPYC).", "Our DFT code, HSE06 single point with band energies (8 atoms, 75 k-points, bands at 3 k-points): 45 s on 16 vCPUs (AMD EPYC).", "Our DFT code, r²SCAN single point with band energies (8 atoms, 180 k-points, bands at 4 k-points): 15 s on 4 vCPUs (AMD EPYC).", "Our DFT code, r²SCAN DFPT Γ-point phonons, permittivity and Born charges with their ground state (8 atoms, 128 k-points, further k-points of its own for the field's response): 28 s on 16 vCPUs (AMD EPYC).", "pydefect, finite-size charge corrections, 11 runs: 1 to 3 s each on 4 vCPUs, summing to 30 s.", "Its runs, timed or not, include those on the perfect crystal, and any on an element, but not those behind its hull of competing phases."]}}